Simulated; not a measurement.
{"formula": "Ag3AuSe2", "space_group": "I4_132", "property": "point defect", "of": {"defect": "As on Se's site"}, "method": {"name": "r²SCAN supercell at one k-point, searched from several starting structures in PBEsol, corrected for its size, and set against HSE06's band edges", "program": "VASP 6.6.1, with our DFT code for the band edges and the permittivity, and pydefect 0.10.1 for the correction", "known_error": "Twenty-four acceptors' levels were 0.26 eV from measured ones on average, and mostly too deep; formation energies were 0.5 eV off for Schottky and Frenkel pairs, nearly all in halides, and a like calculation of neutral oxygen vacancies was 0.8 eV off."}, "notes": ["Charges from +3 to −1 were calculated, in a supercell of 48 atoms whose images lie 10.0 Å apart. There, at one mean-value k-point, away from Γ, VASP relaxed 15 defect structures with PBEsol, and then, with r²SCAN, the best at each charge that the defect held. A relaxation stops, often at its first step in the second functional, once it is predicted to gain under 4 meV more in the first or 8 meV in the second, and that gain is counted. One that runs out of steps may have up to 50 meV left. The size correction (after Kumagai and Oba) uses a static permittivity of 21, from our DFT code's perturbation theory with r²SCAN. That functional gives this crystal a direct gap of only 0.43 eV, so the permittivity is a rough one, from a coarse k-mesh that avoids the points of high symmetry.", "Only the nearest neighbours are listed, so longer bonds may be left out.", "The remaining notes are on the crystal's structure and ground state.", "r²SCAN puts Cu's and Ag's filled d levels too high, so such a compound's gap is typically 0.6 to 1.1 eV too narrow, and can close."], "caution": "Some of these results are doubtful; see the notes after them.", "structure": {"cell": {"a": 10.036}, "sites": [["Ag", "24f", 0.3708, 0, 0.25], ["Au", "8a", 0.125, 0.125, 0.125], ["Se", "16e", 0.2675, 0.2675, 0.2675]], "relaxed_in": "r²SCAN", "starting_structure": "a measured one from the Crystallography Open Database"}, "values": {"host_band_gap_eV": 0.89, "stable_charges": [0, -1], "transition_levels": [{"charges": "0/-1", "above_valence_band_eV": 0.16, "below_conduction_band_eV": 0.73}], "formation_energy_with_fermi_level_at_valence_band_top_eV": {"0": 1.16, "-1": 1.32}, "formation_energy_with_fermi_level_in_mid_gap_eV": 0.88, "growth_for_these_energies": {"favours_the_defect": "most", "chemical_potentials_from_elements_at_0_K_eV": {"As": 0.0, "Se": -0.33}, "in_equilibrium_with": ["elemental As", "solid Ag₃Au from the Materials Project"]}, "unpaired_electrons": {"0": 1, "-1": 0}}, "ground_state": {"method": "r²SCAN", "program": "our DFT code", "energy_above_hull_meV_per_atom": 0, "magnetic_order": "none"}, "notes_on_the_results": {"notes": ["Aligned by the mean electrostatic potential, HSE06's valence-band top lies 0.37 eV below r²SCAN's, and its conduction-band bottom 0.12 eV above r²SCAN's, whose gap is 0.40 eV with the supercell's settings. These values leave out spin–orbit coupling, which widens the ground state's gap by 0.02 eV. Unless it is said below, a deep level stays put while those edges move, so its depth changes by that edge's shift.", "At a charge of 0 the hole has a wide orbital made of the band's own states, so that hole's energy is counted from the valence-band top, and moves with it from r²SCAN to HSE06.", "At a charge of −1, it has 1 Au at 2.48 Å and 6 Ag at 2.66 to 2.76 Å, where Se had 1 Au at 2.48 Å and 6 Ag at 2.76 to 2.88 Å. At a charge of 0, with one unpaired electron, it has 1 Au at 2.46 Å and 6 Ag at 2.66 to 2.78 Å, where Se had 1 Au at 2.48 Å and 6 Ag at 2.76 to 2.88 Å.", "The following capture's numbers are only for information, and aren't settled, since a carrier has a wide orbital, which so small a cell confines. At a charge of 0 the defect can capture an electron from the conduction-band bottom, which frees 0.73 eV. The atoms then move, by 3.7 amu^½ Å in mass-weighted distance, and give 0.11 eV to phonons, so the emission peaks at 0.61 eV. Of that relaxation, 0.06 eV is the correction for the cell's size, mostly for the ions' polarisation beyond it. The motion and its forces are only those within the cell. They relax too little within the cell for the phonons' energy to be told from noise, but by a classical estimate the band is 0.18 eV wide at half its height at 300 K. As it came, that energy is 13 meV, for a Huang–Rhys factor of 9.2, which is only for information. The two states' parabolas cross 0.81 eV up, which is the classical barrier to capture without light. Any error in HSE06's gap passes into these energies.", "With the Fermi level at the valence-band top, the formation energy is 1.20 eV at a charge of +1. By these runs that charge is never stable, and in a larger cell the defect may not keep it.", "The remaining notes are on the crystal's structure and ground state.", "The ground state's band edges weren't searched for again with spin–orbit coupling, so its gap with that may be too wide."]}, "run_times": {"this_property": ["Our DFT code, HSE06 single point, 2 runs (24 atoms, 3×3×3 k-mesh): 1.7 min each on 16 vCPUs (AMD EPYC).", "Our DFT code, r²SCAN single point with band energies (24 atoms, 32 k-points, bands at 4 k-points): 22 s on 4 vCPUs (AMD EPYC).", "Our DFT code, r²SCAN DFPT permittivity and Born charges with their ground state (24 atoms, 3×3×3 k-mesh): 12 min on 16 vCPUs (AMD EPYC).", "Our DFT code, r²SCAN DFPT Γ-point phonons with their ground state (24 atoms, 3×3×3 k-mesh): 35 min on 16 vCPUs (AMD EPYC).", "pydefect, finite-size charge corrections, 17 runs: 2 to 3 s each on 4 vCPUs (AMD EPYC), summing to 36 s.", "Its runs, timed or not, include those on the perfect crystal, and any on an element, but not those behind its hull of competing phases."]}}